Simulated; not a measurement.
{"formula": "Sr3ZrTi2O9", "space_group": "C2/m", "property": "orbital make-up of the electronic states", "method": {"name": "r²SCAN, with Löwdin's projections of the states", "program": "our DFT code", "known_error": "In our tests on 61 crystals, our DFT code and VASP agreed within 0.05 eV on a centre and 1 point on a share nine times in ten, but another choice of orbitals often changes a share by 10 to 60% of itself, and typically moves a centre by 0.1 eV, or by 0.3 for an early metal's d and 0.7 for a metal's p."}, "notes": ["Our DFT code projects the states on free atoms' orbitals, made orthogonal by Löwdin's method, and our own script averages over energy, so counts and shares are approximate.", "A shell's centre is the mean energy of the middle 80% of its filled states, over all its element's atoms, and its marks are the means around their 10% and 90% points. Its count includes its share of the bonds, so a formally empty shell has one too.", "What a shell has below the lowest energy that is counted, as in the 2s bands of N, O and F, is left out, so its count can be short.", "Energies are from the valence-band top, and states are counted down to −12 eV. A shell may have gaps between its marks, so its centre is a mean and needn't be a level. Weight in a distant band can pull a mark far out, and the centre too.", "The shares of the highest filled and the lowest empty state are means over any states that are degenerate with them. Those within 0.3 eV can differ, since a flatter band nearby can outweigh that state.", "The rest of the states lies in shells that aren't named, such as most elements' outer s, or in no orbital, as between the atoms. Most metals' empty p shells aren't projected on, so their neighbours' counts and shares take in part of that weight.", "The empty d shell of Sr is projected on for the shares, and not for the counts.", "The d shell of Sr is wide enough to take in part of the neighbours' states, so its weight in the filled states can be too high.", "The remaining notes are on the crystal's structure and ground state.", "The gap in r²SCAN is typically 20 to 30% too narrow, by our tests."], "structure": {"cell": {"a": 7.921, "b": 8.026, "c": 12.522, "beta": 108.39}, "sites": [["Sr", "4g", 0, 0.2485, 0], ["Sr", "8j", 0.1702, 0.2495, 0.3396], ["Zr", "4i", 0.3343, 0, 0.1664], ["Ti", "2c", 0, 0, 0.5], ["Ti", "2d", 0, 0.5, 0.5], ["Ti", "4i", 0.1654, 0, 0.8288], ["O", "4h", 0, 0.2496, 0.5], ["O", "4i", 0.0469, 0, 0.6632], ["O", "4i", 0.0637, 0, 0.1427], ["O", "4i", 0.2601, 0, 0.5213], ["O", "4i", 0.2877, 0, 0.9939], ["O", "4i", 0.3843, 0, 0.3403], ["O", "4i", 0.3934, 0, 0.8034], ["O", "8j", 0.1644, 0.2424, 0.8313]], "relaxed_in": "r²SCAN", "starting_structure": "a calculated one from the Materials Project"}, "values": {"filled_shells": {"Zr 4d": {"electrons_per_atom": 1.8, "centre_eV": -3.09, "lower_mark_eV": -4.1, "upper_mark_eV": -1.5}, "Ti 3d": {"electrons_per_atom": 2.0, "centre_eV": -3.07, "lower_mark_eV": -4.0, "upper_mark_eV": -1.6}, "O 2p": {"electrons_per_atom": 5.1, "centre_eV": -1.99, "lower_mark_eV": -3.7, "upper_mark_eV": -0.5}}, "shares_within_0.3_eV_of_the_valence_band_top_percent": {"O 2p": 96, "Sr 4d": 2, "the rest": 1}, "shares_within_0.3_eV_of_the_conduction_band_bottom_percent": {"Ti 3d": 93, "O 2p": 4, "Sr 4d": 2}, "shares_of_the_highest_filled_state_percent": {"O 2p": 97, "Sr 4d": 2, "the rest": 1}, "shares_of_the_lowest_empty_state_percent": {"Ti 3d": 96, "Sr 4d": 2, "O 2p": 1}}, "ground_state": {"method": "r²SCAN", "program": "our DFT code", "energy_above_hull_meV_per_atom": 17, "magnetic_order": "none"}, "run_times": {"this_property": ["Our DFT code, r²SCAN single point with density of states, 2 runs (30 atoms, 75 k-points, 500-point k-mesh for the density of states): 61 to 90 s each on 16 vCPUs (AMD EPYC).", "Of these, the runs added for the analysis of the shells (methods run: r²SCAN) used 16 vCPU-minutes.", "Of these, the runs added for the analysis of the band edges (methods run: r²SCAN) used 24 vCPU-minutes.", "A calculation may also rest on runs that weren't added for it."]}}